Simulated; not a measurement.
{"formula": "NiPS", "space_group": "Pmn2_1", "property": "relaxed structure and formation energy", "method": {"name": "r²SCAN", "program": "dft", "known_error": "On magnetic metals in our tests, it missed measured formation enthalpies by 0.08 eV per atom and volumes by 2% on average. Its competing phases and elements may have used any of our builds. Put on one zero, their energies agreed within 0.13 meV per atom in nine of ten, but about one magnetic run in fifty ended in another state."}, "notes": ["The hull is built from a list of measured and predicted phases of these elements, in the same method. Most of those were relaxed by a learned potential and then loosely by DFT, which in a few left the potential's cell as it was.", "In our tests the cohesive energies of 22 transition metals missed by 0.4 eV per atom on average, and a compound carries its elements' errors in proportion.", "The states at the Fermi level are averaged over about 0.1 eV."], "caution": "Some of these results are doubtful; see the notes after them.", "values": {"formation_energy_eV_per_atom": -0.425, "energy_above_hull_meV_per_atom": 31, "cohesive_energy_eV_per_atom": 4.09, "band_gap_eV": 0.0, "states_at_fermi_level_per_eV_per_atom": 0.49, "unenhanced_sommerfeld_coefficient_mJ_per_K2_per_mol_of_atoms": 1.16, "density_g_per_cm3": 4.63, "volume_Å3_per_atom": 14.55, "magnetic_order": "ferromagnetic", "kind_of_order_is_decided_in_this_method": false, "net_moment_μB_per_formula_unit": 0.55, "dimensions_of_bonding": 3, "is_polar": true, "nearest_neighbours_Å": {"P–S": 2.13, "Ni–P": 2.27}, "neighbours": {"Ni": "3 P (1 at 2.27 and 2 at 2.29 Å) and 3 S (1 at 2.30 and 2 at 2.39 Å) [NiP₃S₃ octahedron, angles 84 to 98°]", "P": "1 S at 2.13 Å and 3 Ni (1 at 2.27 and 2 at 2.29 Å)", "S": "1 P at 2.13 Å and 3 Ni (1 at 2.30 and 2 at 2.39 Å)"}, "shortest_distances_of_other_pairs_Å": {"Ni–Ni": 3.46}, "lowest_mixture_of_other_formulas": [{"formula": "NiPS3", "space_group": "C2/m", "share_of_atoms": 0.556, "formation_energy_eV_per_atom": -0.42, "structure_is_from": "the Materials Project"}, {"formula": "Ni5P4", "space_group": "P6_3mc", "share_of_atoms": 0.333, "formation_energy_eV_per_atom": -0.504, "structure_is_from": "the Materials Project"}, {"formula": "NiP2", "space_group": "Pnnm", "share_of_atoms": 0.111, "formation_energy_eV_per_atom": -0.436, "structure_is_by_analogy": true}], "energy_above_that_mixture_meV_per_atom": 25}, "measured": ["Measured on NiPS (P213): volume 14.16 Å³/atom (diffraction)."], "structure": {"cell": {"a": 3.463, "b": 4.588, "c": 5.496}, "sites": [["Ni", "2a", 0, 0.238, 0], ["P", "2a", 0, 0.056, 0.384], ["S", "2a", 0, 0.4305, 0.6142]], "relaxed_in": "r²SCAN", "before_relaxation": {"source": "a guess, made by putting other elements into a known structure and scaling its cell", "space_group": "P2_1", "cell": {"a": 3.373, "b": 5.539, "c": 4.608, "beta": 90.2}, "sites": [["Ni", "2a", 0.2448, 0, 0.2482], ["P", "2a", 0.2555, 0.6285, 0.0477], ["S", "2a", 0.2424, 0.3776, 0.441]]}}, "notes_on_the_results": {"notes": ["DFT reaches this structure both by itself and after a learned potential has taken the relaxation's first steps. No distortion of lower symmetry was looked for, except any that an order of spins or orbitals brings, so the crystal may be unstable against one.", "The crystal's relaxation began in space group P2_1 with 6 atoms in the primitive cell, and ended within 0.03 Å of the higher symmetry of space group Pmn2_1.", "Through its 3 S, Ni shares corners with 6 Ni (Ni–S–Ni 93 to 119°). That count leaves out P.", "The formation energy is relative to ferromagnetic fcc Ni, black P (measured enthalpies usually start from red P or else from white P, which lies higher) and orthorhombic S₈.", "The crystal lies 31 meV per atom above another structure of this formula, one built by analogy with a form of PdPS, in space group Pbcn. That structure has a formation energy of −0.455 eV per atom and 16.1 Å³ per atom, and is listed with 24 atoms in its primitive cell. On its own mesh of k-points, that structure's gap is 0.9 eV in r²SCAN (a full calculation, which looks between those k-points, may find it up to 1 eV narrower, or closed).", "The NiP₂ in the mixture lies 20 meV per atom below a measured form, which is in space group C2/c (COD 1526196).", "Another structure of this formula, a measured one (COD 9012257) in space group P2_13, lies 2 meV per atom above the crystal, which counts as a tie, and its volume is about 3% smaller.", "The magnetic order is undecided, since the lowest states are too close to rank with confidence. DFT often gives a metal weak moments that the real one lacks, so this one's may not be real."]}, "run_times": {"relaxation_and_ground_state": ["The learned potential PET-OMat, first guess at the structure, which DFT may not use (6 atoms): 6 s on 4 vCPUs (AMD EPYC).", "r²SCAN single point, 13 runs: from 13 s (6 atoms, 480 k-points, light settings) to 60 s (6 atoms, 480 k-points, spin-polarised, light settings) on 4 vCPUs (Intel Xeon), summing to 7.5 min.", "r²SCAN single point, 8 runs (spin-polarised): from 15 s (12 atoms, 240 k-points, light settings) to 2.1 min (24 atoms, 126 k-points, light settings) on 16 vCPUs (Intel Xeon), summing to 4.5 min.", "r²SCAN relaxation, 4 runs: from 18 s (6 atoms, 168 k-points, spin-polarised, 6 steps) to 42 s (6 atoms, 420 k-points, spin-polarised, 8 steps) on 16 vCPUs, summing to 1.9 min.", "r²SCAN relaxation, 2 runs (6 atoms, 420 k-points, spin-polarised, 10 steps): 4.9 to 9.3 min each on 16 vCPUs.", "r²SCAN single point with band energies (6 atoms, 1,008 k-points, bands at 415 k-points, spin-polarised): 21 s on 16 vCPUs (Intel Xeon).", "Together these used 6.1 vCPU-hours."]}}